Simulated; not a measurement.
{"material": "NbAl₃ on Si(110)", "family": "metallic compounds on silicon and germanium", "design": {"semiconductor": "Si", "face": "(110)", "contact": "NbAl3"}, "name": "NbAl₃ on Si(110)", "semiconductor": "Si", "semiconductor_face": "(110)", "contact": "NbAl3", "contact_structure": "D0₂₂", "contact_space_group": "I4/mmm", "spin": "none, so any magnetic order is left out", "terminating_element": null, "segregated_element": null, "method": "Periodic cells of alternating semiconductor and contact, each with two interfaces and its own orientation of the contact, which takes the strain. The learned potential PET-MAD chose each cell's endings and arrangement. Our DFT code then relaxed all but the semiconductor's middle in r²SCAN (PAW, 480 eV). A barrier joins r²SCAN's Fermi level to the bulk's HSE06 band edges through the electrostatic potential in that middle, with spin–orbit coupling in the valence edge. It and the interface energy are means of the cell's two interfaces. The interface energy is against the bulk semiconductor and the strained contact, whose strain energy is the learned potential's, at the chemical potentials given, which are in the middle of any range that is left free, and against the pure element for any added atoms. That with no reservoir has each cell at the potentials that favour it least, of those that the two crystals allow. A relaxation has settled once its forces are under 0.12 eV/Å and the next step promises under 0.03 eV, or once they are under 0.35 eV/Å and two steps have gained under 0.03 eV.", "check_against_measurements": {"summary": "This method failed its comparison with measurements on such contacts. Against published barriers of 12 compound contacts on Si and Ge, half of them sputtered nitrides and most with one reading, it was 0.30 eV off (root mean square). The difference between two contacts was 0.36 eV off, which is worse than the 0.26 eV of predicting none, and had the right sign in only 7 of 18 pairs that differ by 0.2 eV or more. Three of the nitrides, including the worst miss, had an amorphous layer at the interface, which the calculation lacks, but it fails without them too. SiGe and interface energies are unchecked. So these values are this method's, and aren't known to be a real contact's.", "properties": {}}, "notes": ["with one cell, the barrier is that of the arrangement found, and another search could give a different one", "every interface is clean and at 0 K; the search lets the outer 3 to 4 Å of each crystal mix, which for a reactive metal can take up most or all of the contact, as that may be only 11 Å thick", "the search is short and can miss the lowest arrangement, and the barriers have no image lowering or band bending", "the k-mesh is shifted to leave out the zone's centre, so states at a band's very edge aren't sampled; a negative barrier means that the Fermi level lies in the band, and its size is rough", "VASP supplied the band edges' small steps from the k-mesh to the true extrema, and the spin–orbit shift"], "electron_barrier_eV": 0.42, "hole_barrier_eV": 0.7, "hse06_band_gap_eV": 1.12, "interface_energy_J_per_m2": 1.28, "interface_energy_with_no_reservoir_J_per_m2": 1.28, "values_are": "means over the cells", "cells_without_a_result": 0, "barrier_standard_error_eV": 0.14, "barrier_standard_error_is": "from the 0.14 eV by which such a contact's cells usually scatter", "chemical_potentials_against_the_elements_eV": {"Si": 0.0, "Nb": -0.96, "Al": -0.32}, "cells": [{"contact_face": "(112)", "contact_strains_percent": [1.1, 0.3], "area_angstrom2": 83.7, "formula": "Al54Nb18Si104", "electron_barrier_eV": 0.42, "hole_barrier_eV": 0.7, "interface_energy_J_per_m2": 1.28, "k_mesh": [6, 2, 1], "largest_force_eV_per_angstrom": 0.094, "relaxation_settled": true, "thickest_mixed_layer_angstrom": 0.0, "contact_atoms": 72, "contact_atoms_over_3.6_angstrom_from_the_semiconductors": 48, "structure_from_the_learned_potential": {"lattice_angstrom": [[0.0, 5.44, 0.0], [-15.386, 0.0, 0.0], [-7.497, 2.691, 38.944]], "species": ["Al", "Al", "Al", "Al", "Al", "Al", "Al", "Al", "Al", "Nb", "Nb", "Nb", "Nb", "Al", "Al", "Al", "Al", "Al", "Al", "Nb", "Nb", "Al", "Al", "Al", "Si", "Si", "Si", "Si", "Si", "Si", "Si", "Si", "Si", "Si", "Si", "Si", "Si", "Si", "Si", "Si", "Si", "Si", "Si", "Si", "Si", "Si", "Si", "Si", "Si", "Si", "Si", "Si", "Si", "Si", "Si", "Si", "Si", "Si", "Si", "Si", "Si", "Si", "Si", "Si", "Si", "Si", "Si", "Si", "Si", "Si", "Si", "Si", "Si", "Si", "Si", "Si", "Si", "Si", "Si", "Si", "Si", "Si", "Si", "Si", "Si", "Si", "Si", "Si", "Si", "Si", "Si", "Si", "Si", "Si", "Si", "Si", "Si", "Si", "Si", "Si", "Si", "Si", "Si", "Si", "Si", "Si", "Si", "Si", "Si", "Si", "Si", "Si", "Si", "Si", "Si", "Si", "Si", "Si", "Si", "Si", "Si", "Si", "Si", "Si", "Si", "Si", "Si", "Si", "Al", "Al", "Al", "Nb", "Nb", "Al", "Al", "Al", "Al", "Al", "Al", "Nb", "Nb", "Nb", "Nb", "Al", "Al", "Al", "Al", "Al", "Al", "Al", "Al", "Al", "Al", "Al", "Al", "Al", "Al", "Al", "Al", "Al", "Al", "Nb", "Nb", "Nb", "Al", "Al", "Al", "Al", "Al", "Al", "Al", "Al", "Al", "Nb", "Nb", "Nb"], "cartesian_positions_angstrom": [[-0.469, 3.378, -16.124], [-13.284, 4.749, -16.087], [-13.277, 2.035, -16.088], [-3.027, 4.722, -16.056], [-10.713, 3.444, -16.091], [-8.166, 2.057, -16.03], [-3.016, 2.002, -16.034], [-5.584, 3.353, -16.045], [-8.152, 4.772, -16.016], [-0.433, 0.659, -16.022], [-10.691, 0.721, -15.981], [-5.563, 0.636, -15.945], [-14.406, 3.39, -13.913], [-11.85, 2.123, -13.851], [-1.508, 4.703, -13.838], [-1.509, 1.994, -13.815], [-11.874, 4.825, -13.812], [-6.686, 4.722, -13.773], [-6.677, 2.016, -13.762], [-9.332, 3.479, -13.752], [-4.09, 3.31, -13.74], [-14.35, 0.667, -13.598], [-4.016, 0.586, -13.555], [-9.248, 0.757, -13.549], [-13.375, 2.718, -11.642], [-0.078, 4.179, -11.641], [-7.706, 4.038, -11.529], [-2.086, 2.857, -11.514], [-5.744, 2.7, -11.498], [-11.348, 4.009, -11.495], [-9.547, 2.511, -11.415], [-3.986, 4.265, -11.395], [-13.44, 1.362, -9.714], [0.009, 0.052, -9.703], [-1.93, 1.411, -9.652], [-11.514, 5.425, -9.624], [-7.673, 5.401, -9.608], [-5.779, 1.362, -9.581], [-3.847, 0.084, -9.493], [-9.581, 1.279, -9.492], [-13.465, 2.714, -7.753], [-15.371, 4.112, -7.755], [-1.901, 2.739, -7.706], [-11.547, 4.073, -7.697], [-5.77, 2.723, -7.667], [-7.682, 4.073, -7.67], [-9.612, 2.733, -7.651], [-3.837, 4.069, -7.651], [-13.467, 1.374, -5.795], [-9.62, 1.352, -5.753], [-5.764, 1.354, -5.757], [-1.905, 1.366, -5.779], [-11.55, 0.002, -5.772], [-7.692, 0.007, -5.76], [-3.834, 0.011, -5.753], [0.01, -0.004, -5.79], [-11.539, 4.08, -3.846], [-7.693, 4.08, -3.846], [-3.846, 4.08, -3.846], [0.0, 4.08, -3.846], [-9.616, 2.72, -3.846], [-5.77, 2.72, -3.846], [-1.923, 2.72, -3.846], [-13.462, 2.72, -3.846], [-9.616, 1.36, -1.923], [-5.77, 1.36, -1.923], [-1.923, 1.36, -1.923], [-13.462, 1.36, -1.923], [-7.693, 0.0, -1.923], [-3.846, 0.0, -1.923], [0.0, 0.0, -1.923], [-11.539, 0.0, -1.923], [-7.693, 4.08, 0.0], [-3.846, 4.08, 0.0], [0.0, 4.08, 0.0], [-11.539, 4.08, 0.0], [-5.77, 2.72, 0.0], [-1.923, 2.72, 0.0], [-13.462, 2.72, 0.0], [-9.616, 2.72, 0.0], [-5.77, 1.36, 1.923], [-1.923, 1.36, 1.923], [-13.462, 1.36, 1.923], [-9.616, 1.36, 1.923], [-3.846, 0.0, 1.923], [0.0, 0.0, 1.923], [-11.539, 0.0, 1.923], [-7.693, 0.0, 1.923], [-3.846, 4.08, 3.846], [0.0, 4.08, 3.846], [-11.539, 4.08, 3.846], [-7.693, 4.08, 3.846], [-1.923, 2.72, 3.846], [-13.462, 2.72, 3.846], [-9.616, 2.72, 3.846], [-5.77, 2.72, 3.846], [-1.93, 1.349, 5.755], [-13.458, 1.346, 5.75], [-9.61, 1.367, 5.792], [-5.787, 1.362, 5.778], [-0.003, 0.003, 5.761], [-11.529, -0.004, 5.775], [-7.703, -0.009, 5.793], [-3.86, 0.005, 5.755], [-3.856, 4.058, 7.65], [-13.468, 2.724, 7.648], [-15.397, 4.064, 7.669], [-1.923, 2.713, 7.668], [-11.529, 4.062, 7.696], [-5.794, 2.728, 7.708], [-9.613, 2.701, 7.754], [-7.707, 4.102, 7.756], [-13.501, 1.261, 9.482], [-3.848, 0.07, 9.491], [-1.914, 1.344, 9.578], [-0.021, 5.383, 9.61], [-11.566, 5.413, 9.622], [-5.763, 1.396, 9.652], [-7.701, 0.037, 9.708], [-9.637, 1.347, 9.714], [-3.702, 4.244, 11.39], [-13.53, 2.485, 11.408], [-11.741, 3.992, 11.491], [-1.953, 2.676, 11.496], [-5.602, 2.841, 11.513], [-15.37, 4.007, 11.524], [-9.709, 2.71, 11.639], [-7.618, 4.154, 11.641], [-13.816, 0.732, 13.53], [-3.672, 0.56, 13.542], [-8.715, 0.64, 13.588], [-3.602, 3.284, 13.735], [-13.744, 3.454, 13.747], [-1.009, 1.987, 13.752], [-1.012, 4.697, 13.766], [-11.198, 4.796, 13.806], [-6.186, 1.959, 13.808], [-6.186, 4.676, 13.83], [-11.22, 2.093, 13.844], [-8.672, 3.36, 13.915], [-2.128, 0.609, 15.941], [-12.387, 0.696, 15.977], [-7.26, 0.63, 16.023], [-14.925, 4.747, 16.004], [-2.098, 3.326, 16.036], [-4.679, 1.974, 16.026], [-14.912, 2.032, 16.02], [-4.665, 4.695, 16.046], [-12.35, 3.418, 16.08], [-9.792, 4.723, 16.082], [-9.804, 2.007, 16.084], [-7.212, 3.349, 16.117], [-10.922, 0.645, 18.305], [-0.644, 0.655, 18.282], [-5.77, 0.627, 18.299], [-8.331, 1.985, 18.345], [-13.465, 2.021, 18.326], [-3.189, 1.993, 18.308], [-8.334, 4.718, 18.342], [-13.466, 4.743, 18.33], [-3.187, 4.715, 18.312], [-5.734, 3.345, 18.356], [-10.891, 3.364, 18.373], [-0.62, 3.378, 18.332], [-9.407, 3.348, 20.638], [-14.532, 3.374, 20.651], [-4.255, 3.365, 20.631], [-6.856, 4.705, 20.593], [-11.999, 4.714, 20.627], [-1.722, 4.74, 20.608], [-6.856, 1.998, 20.598], [-12.003, 1.995, 20.625], [-1.724, 2.022, 20.606], [-4.296, 0.645, 20.569], [-9.453, 0.626, 20.586], [-14.568, 0.657, 20.607]]}, "structure_relaxed_in_r2scan": {"lattice_angstrom": [[0.0, 5.44, 0.0], [-15.386, 0.0, 0.0], [-7.534, 2.714, 38.94]], "species": ["Al", "Al", "Al", "Al", "Al", "Al", "Al", "Al", "Al", "Nb", "Nb", "Nb", "Nb", "Al", "Al", "Al", "Al", "Al", "Al", "Nb", "Nb", "Al", "Al", "Al", "Si", "Si", "Si", "Si", "Si", "Si", "Si", "Si", "Si", "Si", "Si", "Si", "Si", "Si", "Si", "Si", "Si", "Si", "Si", "Si", "Si", "Si", "Si", "Si", "Si", "Si", "Si", "Si", "Si", "Si", "Si", "Si", "Si", "Si", "Si", "Si", "Si", "Si", "Si", "Si", "Si", "Si", "Si", "Si", "Si", "Si", "Si", "Si", "Si", "Si", "Si", "Si", "Si", "Si", "Si", "Si", "Si", "Si", "Si", "Si", "Si", "Si", "Si", "Si", "Si", "Si", "Si", "Si", "Si", "Si", "Si", "Si", "Si", "Si", "Si", "Si", "Si", "Si", "Si", "Si", "Si", "Si", "Si", "Si", "Si", "Si", "Si", "Si", "Si", "Si", "Si", "Si", "Si", "Si", "Si", "Si", "Si", "Si", "Si", "Si", "Si", "Si", "Si", "Si", "Al", "Al", "Al", "Nb", "Nb", "Al", "Al", "Al", "Al", "Al", "Al", "Nb", "Nb", "Nb", "Nb", "Al", "Al", "Al", "Al", "Al", "Al", "Al", "Al", "Al", "Al", "Al", "Al", "Al", "Al", "Al", "Al", "Al", "Al", "Nb", "Nb", "Nb", "Al", "Al", "Al", "Al", "Al", "Al", "Al", "Al", "Al", "Nb", "Nb", "Nb"], "cartesian_positions_angstrom": [[-0.462, 3.342, -16.101], [-13.277, 4.712, -16.096], [-13.266, 1.987, -16.086], [-3.012, 4.693, -16.038], [-10.728, 3.407, -16.064], [-8.16, 2.029, -16.035], [-2.994, 1.961, -16.005], [-5.563, 3.329, -16.011], [-8.152, 4.753, -16.009], [-0.431, 0.618, -16.035], [-10.684, 0.685, -16.016], [-5.566, 0.617, -15.952], [-14.38, 3.367, -13.955], [-11.858, 2.096, -13.838], [-1.455, 4.666, -13.832], [-1.451, 1.974, -13.783], [-11.877, 4.83, -13.797], [-6.708, 4.687, -13.754], [-6.672, 1.979, -13.76], [-9.329, 3.46, -13.74], [-4.075, 3.255, -13.704], [-14.33, 0.663, -13.59], [-3.965, 0.52, -13.572], [-9.225, 0.759, -13.586], [-13.409, 2.799, -11.618], [-0.108, 4.156, -11.636], [-7.698, 3.995, -11.5], [-2.091, 2.86, -11.48], [-5.76, 2.68, -11.496], [-11.369, 4.024, -11.47], [-9.577, 2.549, -11.391], [-3.996, 4.209, -11.361], [-13.461, 1.385, -9.725], [-0.007, 0.052, -9.712], [-1.958, 1.394, -9.646], [-11.53, 5.451, -9.613], [-7.689, 5.394, -9.61], [-5.796, 1.353, -9.577], [-3.874, 0.067, -9.482], [-9.592, 1.285, -9.486], [-13.474, 2.716, -7.754], [-15.383, 4.112, -7.764], [-1.908, 2.733, -7.707], [-11.559, 4.079, -7.7], [-5.782, 2.717, -7.667], [-7.687, 4.074, -7.67], [-9.62, 2.742, -7.652], [-3.848, 4.056, -7.647], [-13.475, 1.374, -5.797], [-9.628, 1.354, -5.757], [-5.77, 1.353, -5.757], [-1.909, 1.365, -5.78], [-11.557, 0.001, -5.775], [-7.698, 0.007, -5.762], [-3.838, 0.008, -5.756], [0.005, -0.01, -5.795], [-11.539, 4.08, -3.846], [-7.693, 4.08, -3.846], [-3.846, 4.08, -3.846], [0.0, 4.08, -3.846], [-9.616, 2.72, -3.846], [-5.77, 2.72, -3.846], [-1.923, 2.72, -3.846], [-13.462, 2.72, -3.846], [-9.616, 1.36, -1.923], [-5.77, 1.36, -1.923], [-1.923, 1.36, -1.923], [-13.462, 1.36, -1.923], [-7.693, 0.0, -1.923], [-3.846, 0.0, -1.923], [0.0, 0.0, -1.923], [-11.539, 0.0, -1.923], [-7.693, 4.08, 0.0], [-3.846, 4.08, 0.0], [0.0, 4.08, 0.0], [-11.539, 4.08, 0.0], [-5.77, 2.72, 0.0], [-1.923, 2.72, 0.0], [-13.462, 2.72, 0.0], [-9.616, 2.72, 0.0], [-5.77, 1.36, 1.923], [-1.923, 1.36, 1.923], [-13.462, 1.36, 1.923], [-9.616, 1.36, 1.923], [-3.846, 0.0, 1.923], [0.0, 0.0, 1.923], [-11.539, 0.0, 1.923], [-7.693, 0.0, 1.923], [-3.846, 4.08, 3.846], [0.0, 4.08, 3.846], [-11.539, 4.08, 3.846], [-7.693, 4.08, 3.846], [-1.923, 2.72, 3.846], [-13.462, 2.72, 3.846], [-9.616, 2.72, 3.846], [-5.77, 2.72, 3.846], [-1.922, 1.353, 5.757], [-13.449, 1.354, 5.756], [-9.602, 1.374, 5.796], [-5.783, 1.365, 5.781], [0.006, 0.006, 5.762], [-11.52, 0.0, 5.774], [-7.696, -0.01, 5.794], [-3.853, 0.008, 5.756], [-3.842, 4.055, 7.648], [-13.456, 2.741, 7.652], [-15.389, 4.072, 7.669], [-1.908, 2.716, 7.667], [-11.516, 4.078, 7.7], [-5.781, 2.733, 7.708], [-9.601, 2.715, 7.753], [-7.692, 4.112, 7.764], [-13.483, 1.283, 9.484], [-3.815, 0.066, 9.483], [-1.892, 1.351, 9.576], [0.001, 5.392, 9.61], [-11.545, 5.448, 9.613], [-5.731, 1.392, 9.646], [-7.682, 0.05, 9.712], [-9.613, 1.384, 9.724], [-3.691, 4.205, 11.361], [-13.495, 2.545, 11.389], [-11.704, 4.021, 11.469], [-1.927, 2.676, 11.496], [-5.596, 2.857, 11.48], [-15.374, 3.992, 11.5], [-9.665, 2.795, 11.618], [-7.58, 4.154, 11.636], [-13.844, 0.752, 13.585], [-3.719, 0.514, 13.571], [-8.738, 0.656, 13.588], [-3.609, 3.249, 13.704], [-13.74, 3.454, 13.739], [-1.012, 1.972, 13.758], [-0.976, 4.68, 13.754], [-11.192, 4.822, 13.797], [-6.232, 1.966, 13.782], [-6.229, 4.659, 13.832], [-11.211, 2.088, 13.836], [-8.69, 3.36, 13.953], [-2.118, 0.61, 15.951], [-12.385, 0.678, 16.015], [-7.252, 0.61, 16.034], [-14.917, 4.746, 16.008], [-2.12, 3.322, 16.01], [-4.689, 1.954, 16.004], [-14.909, 2.022, 16.034], [-4.671, 4.686, 16.037], [-12.34, 3.4, 16.062], [-9.792, 4.704, 16.095], [-9.802, 1.98, 16.084], [-7.221, 3.335, 16.1], [-10.919, 0.636, 18.324], [-0.65, 0.644, 18.298], [-5.771, 0.621, 18.299], [-8.351, 1.98, 18.345], [-13.479, 2.009, 18.335], [-3.21, 1.988, 18.302], [-8.351, 4.701, 18.352], [-13.475, 4.732, 18.333], [-3.204, 4.707, 18.306], [-5.755, 3.341, 18.331], [-10.916, 3.354, 18.368], [-0.641, 3.364, 18.305], [-9.445, 3.341, 20.639], [-14.565, 3.364, 20.64], [-4.296, 3.356, 20.615], [-6.865, 4.7, 20.594], [-12.005, 4.709, 20.636], [-1.737, 4.729, 20.603], [-6.865, 1.982, 20.587], [-12.012, 1.988, 20.633], [-1.741, 2.012, 20.606], [-4.3, 0.633, 20.571], [-9.461, 0.621, 20.608], [-14.575, 0.644, 20.634]]}}], "run_times": ["structure search with the learned potential PET-MAD, 6 runs (136 to 190 atoms): 465 to 1,376 s each on 16 vCPUs (AMD EPYC, Intel Xeon).", "r²SCAN relaxation in our DFT code (176 atoms): 295 s on 16 vCPUs (AMD EPYC).", "r²SCAN single point in our DFT code (176 atoms): 465 s on 16 vCPUs (AMD EPYC)."]}